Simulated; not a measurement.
{"formula": "ZrNbGe", "space_group": "I4/mmm", "property": "optical response and colour of a metal", "method": {"name": "r²SCAN", "program": "dft", "known_error": "In our tests on 21 metals, its reflectance near 633 nm missed the measured one by 4 percentage points in the median, but by 19 to 28 in copper, TiN and AuAl₂, and in an earlier test by 38 in VN."}, "notes": ["The spectrum is that of independent particles, without local fields or spin–orbit coupling. The free electrons' damping isn't calculated, but taken as 0.1 eV. The transitions between bands are smeared by 0.1 eV, and their lifetimes, which would smooth peaks and dips, are left out.", "A reflectance is a flat surface's at normal incidence, and the colour is that of its mirror reflection in daylight. They and ε are means over polarisations. The film is free-standing and has that mean ε, and the sunlight is AM1.5G. The sphere is far smaller than the wavelength, and a value for a range is a mean over photon energy.", "The lowest plasmon is taken as the first energy at which ε₁ rises through zero with an ε₂ under 2, or under 5 if that zero is sharp. The strongest peak of energy loss can lie far higher. Over 8 eV ε₁ often grazes zero, so the plasmon can be many eV wide, and another zero could have counted. Its energy hasn't been tested against measurement."], "values": {"unscreened_plasma_energy_of_free_electrons_eV": 4.45, "least_unscreened_plasma_energy_over_polarisations_eV": 3.53, "polarisation_of_plasmon_and_onset": "across c", "lowest_plasmon_eV": 18.38, "interband_onset_eV": null, "reflectance_percent": {"450 nm": 51, "550 nm": 56, "633 nm": 57, "650 nm": 56}, "permittivity_at_633_nm": {"ε1": 2.4, "ε2": 26}, "interband_ε2": {"0.5 eV": 39, "0.75 eV": 36, "1 eV": 35, "1.25 eV": 28, "1.5 eV": 26, "2 eV": 26, "3 eV": 15, "5 eV": 10}, "colour_CIELAB": {"L*": 79, "a*": 1, "b*": 5, "C*": 5}, "sunlight_absorbed_by_an_opaque_piece_percent": 42, "daylight_through_a_10_nm_film_percent": 21, "width_of_hyperbolic_range_eV": 0.0, "absorption_of_a_small_sphere_in_water_um2_per_um3": {"400 to 700 nm": 14, "700 to 1350 nm": 4.8}, "mean_interband_ε2_from_800_to_2500_nm": 33}, "structure": {"cell": {"a": 3.865, "c": 14.961}, "sites": [["Zr", "4e", 0, 0, 0.177], ["Nb", "4c", 0, 0.5, 0], ["Ge", "4e", 0, 0, 0.3651]], "relaxed_in": "r²SCAN", "starting_structure": "a calculated one from the Alexandria database"}, "ground_state": {"method": "r²SCAN", "program": "dft", "energy_above_hull_meV_per_atom": 0, "magnetic_order": "none"}, "notes_on_the_results": {"notes": ["The free electrons' plasma energy is 4.45 eV (4.9 across c and 3.5 along c). The plasmon is given for light polarised across c, where the crystal conducts best. That polarisation's ε₁ first rises through zero at 1.41 eV, but with an ε₂ of 26 that is too damped to count as a plasmon. The lowest zero that is sharp, or has little loss, is the plasmon at 18.38 eV.", "Up to 8 eV, the mean ε₂ of the transitions between bands has a local peak of 10 at 7.0 eV. For light polarised across c, the ε₂ of the transitions between bands is already over 1 at 0.3 eV, the lowest energy that is looked at, so no onset is given. A clear window, in which it stays under 1 just above the plasmon, is looked for only where the plasmon lies under 5 eV.", "The absorption of a small sphere of it in water has no strong, clear peak between 0.5 and 5 eV, but rises to 49 μm² per μm³ by 5 eV. The sphere's plasmon needs ε₁ near −3.5 and a small ε₂.", "From 5.60 eV to 7.06 eV, ε₁ is negative for one polarisation and positive for another, and that is the widest of several such stretches. But to count as hyperbolic it has to be larger in size than ε₂ in both, and no such range is 0.05 eV wide. Within that stretch it comes nearest at 5.85 eV, where ε is −2.5 + 9.6i across c and 1.4 + 5.5i along c."]}, "run_times": {"this_property": ["r²SCAN single point with independent-particle optics (6 atoms, 512 k-points, 54 empty bands): 4.9 min on 4 vCPUs (AMD EPYC)."]}}